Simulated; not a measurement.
{"series": "Binding of CH₂N₅⁻, to give Ru(III) with n × 5-aminotetrazolate, at a net charge of +3 − n", "what_changes": "the number of ligands, n", "about": "These values are gathered from the members' own records, and the series may have further members that aren't given here. A pair of members is compared in the methods that have both. The methods disagree on it if two put it in opposite orders, each by more than any stated margin, and it's otherwise too close to tell if one is within that margin. Signs are counted likewise. A percentage is null where the mean size is within the margin. Agreement between methods doesn't show that they're right.", "quantities": [{"quantity": "log₁₀ K of binding, with 12 outer waters", "methods_and_checks": ["Single points in def2-TZVPD and SMD water, with any CCSD(T) in a local approximation (DLPNO) and near its basis limit, on B3LYP-D4's structures and vibrations of the lowest forms that a learned potential proposed, at 25 °C. Any CCSD(T) has ωB97M-V's outer waters. All methods share their arrangements, which scatter by about 6 kJ/mol a solute, so small differences between members may be chance. Against 553 binding constants that were measured, or follow from measured constants, ωB97M-V's values with 12 outer waters were 2.5 powers of ten off on average (50% of their mean size), with a mean error of +1.8. The other methods' average misses were: PBE0-D3(BJ) 3.3, r²SCAN-D4 2.9, CCSD(T) 2.5 (on 131). Between like-charged cases that differ only in the ion or the ligand, the 2741 changes were off by 67% of their measured mean size, and 92% of the 1754 of a power of ten or more had the right sign. Within one oxidation state, the 2708 changes were off by 67% of their measured mean size, and 92% of the 1736 of a power of ten or more had the right sign. The check of ωB97M-V, whose marks were 2 powers of ten, 50% and 85%, was missed."], "members": [{"member": "n = 1", "note": "[Ru(H₂O)₆]³⁺ + CH₂N₅⁻ ⇌ [Ru(CH₃N₅)(OH)(H₂O)₄]²⁺ + H₂O.", "ωB97M-V": 12.9, "PBE0-D3(BJ)": 12.6, "r²SCAN-D4": 14.3}, {"member": "n = 2", "note": "[Ru(CH₃N₅)(OH)(H₂O)₄]²⁺ + CH₂N₅⁻ ⇌ [Ru(CH₃N₅)₂(OH)₂(H₂O)₂]⁺ + H₂O.", "ωB97M-V": 7.1, "PBE0-D3(BJ)": 6.6, "r²SCAN-D4": 8.8}], "agreement": {"margin": 0.5, "all methods": {"on_each_member's_sign": {"agree": 2, "disagree": 0}, "on_each_pair's_order": {"agree": 1, "disagree": 0}}, "PBE0-D3(BJ) against ωB97M-V": {"on_each_member's_sign": {"agree": 2, "disagree": 0}, "on_each_pair's_order": {"agree": 1, "disagree": 0}, "mean_difference": -0.4, "mean_absolute_difference_as_percent_of_the_mean_size": 4.0, "mean_absolute_difference_in_changes_between_members_as_percent_of_their_mean_size": 3.4}, "r²SCAN-D4 against ωB97M-V": {"on_each_member's_sign": {"agree": 2, "disagree": 0}, "on_each_pair's_order": {"agree": 1, "disagree": 0}, "mean_difference": 1.55, "mean_absolute_difference_as_percent_of_the_mean_size": 15.5, "mean_absolute_difference_in_changes_between_members_as_percent_of_their_mean_size": 5.2}}}, {"quantity": "log₁₀ K of binding, with no outer waters", "methods_and_checks": ["Single points in def2-TZVPD and SMD water, with any CCSD(T) in a local approximation (DLPNO) and near its basis limit, on B3LYP-D4's structures and vibrations of the lowest forms that a learned potential proposed, at 25 °C. Each species' form was chosen by ωB97M-V, allowing for outer waters, and so needn't be its lowest without them, or in another method. Against 553 binding constants that were measured, or follow from measured constants, ωB97M-V's values with no outer waters were 9.3 powers of ten off on average (185% of their mean size), with a mean error of +9.3. The other methods' average misses were: PBE0-D3(BJ) 10.0, r²SCAN-D4 10.1, LC-ωPBE-D3(BJ) 10.4, CCSD(T) 9.1 (on 188). Between like-charged cases that differ only in the ion or the ligand, the 2741 changes were off by 121% of their measured mean size, and 93% of the 1754 of a power of ten or more had the right sign. Within one oxidation state, the 2708 changes were off by 120% of their measured mean size, and 93% of the 1736 of a power of ten or more had the right sign. The check of ωB97M-V, whose marks were 2 powers of ten, 50% and 85%, was missed."], "members": [{"member": "n = 1", "note": "[Ru(H₂O)₆]³⁺ + CH₂N₅⁻ ⇌ [Ru(CH₃N₅)(OH)(H₂O)₄]²⁺ + H₂O.", "ωB97M-V": 22.1, "PBE0-D3(BJ)": 25.0, "r²SCAN-D4": 25.7, "LC-ωPBE-D3(BJ)": 23.7}, {"member": "n = 2", "note": "[Ru(CH₃N₅)(OH)(H₂O)₄]²⁺ + CH₂N₅⁻ ⇌ [Ru(CH₃N₅)₂(OH)₂(H₂O)₂]⁺ + H₂O.", "ωB97M-V": 14.4, "PBE0-D3(BJ)": 17.2, "r²SCAN-D4": 18.0, "LC-ωPBE-D3(BJ)": 16.7}], "agreement": {"margin": 0.5, "all methods": {"on_each_member's_sign": {"agree": 2, "disagree": 0}, "on_each_pair's_order": {"agree": 1, "disagree": 0}}, "PBE0-D3(BJ) against ωB97M-V": {"on_each_member's_sign": {"agree": 2, "disagree": 0}, "on_each_pair's_order": {"agree": 1, "disagree": 0}, "mean_difference": 2.85, "mean_absolute_difference_as_percent_of_the_mean_size": 15.6, "mean_absolute_difference_in_changes_between_members_as_percent_of_their_mean_size": 1.3}, "r²SCAN-D4 against ωB97M-V": {"on_each_member's_sign": {"agree": 2, "disagree": 0}, "on_each_pair's_order": {"agree": 1, "disagree": 0}, "mean_difference": 3.6, "mean_absolute_difference_as_percent_of_the_mean_size": 19.7, "mean_absolute_difference_in_changes_between_members_as_percent_of_their_mean_size": 0.0}, "LC-ωPBE-D3(BJ) against ωB97M-V": {"on_each_member's_sign": {"agree": 2, "disagree": 0}, "on_each_pair's_order": {"agree": 1, "disagree": 0}, "mean_difference": 1.95, "mean_absolute_difference_as_percent_of_the_mean_size": 10.7, "mean_absolute_difference_in_changes_between_members_as_percent_of_their_mean_size": 9.1}}}, {"quantity": "the product's shortest bond from the centre to that ligand, in Å", "methods_and_checks": ["B3LYP-D4 in C-PCM water, with no outer waters. Each species' form was chosen by ωB97M-V, allowing for outer waters, and so needn't be its lowest without them, or in another method."], "members": [{"member": "n = 1", "note": "In [Ru(CH₃N₅)(OH)(H₂O)₄]²⁺.", "B3LYP-D4": 2.026}, {"member": "n = 2", "note": "In [Ru(CH₃N₅)₂(OH)₂(H₂O)₂]⁺.", "B3LYP-D4": 2.074}]}]}